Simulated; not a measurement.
{"formula": "Rb2NaInCl6", "space_group": "P2_1/c", "property": "orbital make-up of the electronic states", "method": {"name": "r²SCAN+rVV10, with Löwdin's projections of the states", "program": "our DFT code", "known_error": "In our tests on 61 crystals, our DFT code and VASP agreed within 0.05 eV on a centre and 1 point on a share nine times in ten, but another choice of orbitals often changes a share by 10 to 60% of itself, and typically moves a centre by 0.1 eV, or by 0.3 for an early metal's d and 0.7 for a metal's p."}, "notes": ["Our DFT code projects the states on free atoms' orbitals, made orthogonal by Löwdin's method, and our own script averages over energy, so counts and shares are approximate.", "A shell's centre is the mean energy of the middle 80% of its filled states, over all its element's atoms, and its marks are the means around their 10% and 90% points. Its count includes its share of the bonds, so a formally empty shell has one too.", "Energies are from the valence-band top, and states are counted down to −17 eV. A shell may have gaps between its marks, so its centre is a mean and needn't be a level. Weight in a distant band can pull a mark far out, and the centre too.", "The shares of the highest filled and the lowest empty state are means over any states that are degenerate with them. Those within 0.3 eV can differ, since a flatter band nearby can outweigh that state.", "The rest of the states lies in shells that aren't named, such as most elements' outer s, or in no orbital, as between the atoms. Most metals' empty p shells aren't projected on, so their neighbours' counts and shares take in part of that weight.", "These states are calculated without spin–orbit coupling, which would split In 5p and Rb 4p.", "The remaining notes are on the crystal's structure and ground state.", "The gap of a halide in r²SCAN+rVV10 is typically 25 to 35% too narrow, by our tests."], "caution": "The crystal's structure or ground state is in some doubt; see the notes after the results.", "structure": {"cell": {"a": 7.26, "b": 7.301, "c": 12.671, "beta": 125.03}, "sites": [["Rb", "4e", 0.2589, 0.0388, 0.75], ["Na", "2a", 0, 0, 0], ["In", "2d", 0.5, 0, 0.5], ["Cl", "4e", 0.2084, 0.0006, 0.2598], ["Cl", "4e", 0.2498, 0.7026, 0.0277], ["Cl", "4e", 0.3232, 0.2209, 0.0243]], "relaxed_in": "r²SCAN+rVV10", "starting_structure": "a calculated one from the Alexandria database"}, "values": {"filled_shells": {"Rb 4p": {"electrons_per_atom": 6.0, "centre_eV": -8.26, "lower_mark_eV": -8.3, "upper_mark_eV": -8.2}, "In 5s": {"electrons_per_atom": 0.8, "centre_eV": -5.88, "lower_mark_eV": -13.8, "upper_mark_eV": -4.3}, "In 5p": {"electrons_per_atom": 1.4, "centre_eV": null, "lower_mark_eV": null, "upper_mark_eV": -2.1}, "Cl 3p": {"electrons_per_atom": 5.6, "centre_eV": -0.98, "lower_mark_eV": -2.7, "upper_mark_eV": -0.2}}, "shares_within_0.3_eV_of_the_valence_band_top_percent": {"Cl 3p": 99, "the rest": 1}, "shares_within_0.3_eV_of_the_conduction_band_bottom_percent": {"In 5s": 46, "Cl 3p": 26, "the rest": 28}, "shares_of_the_highest_filled_state_percent": {"Cl 3p": 99, "the rest": 1}, "shares_of_the_lowest_empty_state_percent": {"In 5s": 45, "Cl 3p": 22, "the rest": 33}}, "ground_state": {"method": "r²SCAN+rVV10", "program": "our DFT code", "energy_above_hull_meV_per_atom": 0, "magnetic_order": "none"}, "notes_on_the_results": {"notes": ["Part of In 5p lies far down, among the s bands, which pull its lower mark down to −13.4 eV, and can pull its centre too, which comes out at −6.90 eV, so neither is given as a value.", "The highest energy at which Rb 4p holds most of the states is −8.21 eV, and the next band begins 3.50 eV above that.", "The remaining notes are on the crystal's structure and ground state.", "Learned potentials relaxed some other structures of this formula and put them higher, and DFT didn't calculate them, so one may still be lower."]}, "run_times": {"this_property": ["Our DFT code, r²SCAN+rVV10 single point with density of states (20 atoms, 48 k-points, 384-point k-mesh for the density of states): 85 s on 16 vCPUs (Intel Xeon)."]}}